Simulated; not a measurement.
{"formula": "Pt2NiGe", "space_group": "P4/mmm", "property": "band gap", "method": {"name": "HSE06, without phonons or spin–orbit coupling", "program": "dft", "known_error": "In our tests HSE06 closed several narrow gaps, of up to 0.3 eV, and an optical one of 0.75 eV. A zero can also be false where the real crystal has a lower symmetry."}, "caution": "The crystal's structure or ground state is in some doubt; see the notes after the results.", "structure": {"cell": {"a": 3.872, "c": 3.699}, "sites": [["Pt", "2e", 0, 0.5, 0.5], ["Ni", "1a", 0, 0, 0], ["Ge", "1c", 0.5, 0.5, 0]], "relaxed_in": "r²SCAN", "starting_structure": "a calculated one from the Alexandria database"}, "values": {"band_gap_eV": 0.0, "sizes_of_the_largest_moments_within_atomic_spheres_μB": {"Ni": 0.94}}, "ground_state": {"method": "r²SCAN", "program": "dft", "energy_above_hull_meV_per_atom": 61, "band_gap_eV": 0.0, "band_gap_with_spin_orbit_eV": 0.0, "magnetic_order": "antiferromagnetic"}, "notes_on_the_results": {"notes": ["The remaining notes are on the crystal's structure and ground state.", "Another structure of this formula, one from the Materials Project in space group Fmmm, lies 45 meV per atom below the crystal.", "Only some starts reach its moments, and DFT often gives such a metal moments that the real one lacks, so this one's may not be real."]}, "run_times": {"this_property": ["HSE06 single point with band energies (8 atoms, 5×5×5 k-mesh, bands at 11 k-points, spin-polarised): 4.8 min on 16 vCPUs (Intel Xeon).", "HSE06 single point (8 atoms, 5×5×5 k-mesh, spin-polarised): 52 s on 16 vCPUs (Intel Xeon).", "Together these used 91 vCPU-minutes."]}}